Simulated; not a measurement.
{"formula": "Mn4Se5S", "space_group": "C2/m", "property": "magnetocrystalline anisotropy and orbital moments", "method": {"name": "r²SCAN with spin–orbit coupling, in the projected form, by second variation, summed by tetrahedra, without the spins' canting", "program": "dft", "known_error": "On 20 ferromagnetic metals in our tests, given their measured structures and orders, it had the measured easy direction for 16 and the anisotropy constant within a factor of two for 10, but another order can reverse its sign. r²SCAN has no unique form for spins that can tilt. On 60 random magnets with small cells, in the DFT code but with smearing, older PAW data and coarser k-meshes, the spin–orbit part in its multicollinear form, which we trust less, differed from the projected form's by a median of 21%, and had the other sign for 6."}, "notes": ["The anisotropy field is 2K/M, the magnetic hardness is √(K/μ₀M²), and the bound on the energy product is for a coercivity as large as that field.", "The anisotropy is for 0 K, and includes the dipolar energy. We haven't tested the orbital moments against measurements.", "An element's sites are numbered as they come in the structure.", "The remaining notes are on the crystal's structure and ground state.", "Without a U, r²SCAN can turn an insulating sulfide or selenide with moments into a metal, as r²SCAN did GaV₄S₈ in our tests, though most such metals had no gap in HSE06 either.", "r²SCAN can give a metal moments that are too large, or that the real one lacks, and can choose the wrong order.", "r²SCAN's large moments on Mn made several metals' volumes over 5% too large in our tests."], "values": {"anisotropy_constant_MJ_per_m3": 0.39, "anisotropy_energy_meV_per_magnetic_atom": 0.13, "easy_axis": "b", "hard_axis": "[−0.18 0 1]", "direction_is_clear_of_the_k_point_error": true, "anisotropy_field_T": 1.1, "magnetic_hardness_parameter": 0.79, "bound_on_the_energy_product_kJ_per_m3": 158, "spin_magnetisation_T": 0.89, "orbital_moments_μB": {"spins along b": {"Mn1": 0.016, "Mn2": 0.018, "Se1": 0.02, "Se2": 0.016, "Se3": 0.024}, "spins along [0.80 0 1]": {"Mn1": 0.027, "Mn2": 0.01, "Se1": 0.015, "Se2": 0.016, "Se3": 0.019}}}, "structure": {"cell": {"a": 16.07, "b": 3.617, "c": 7.403, "beta": 103.23}, "sites": [["Mn", "4i", 0.167, 0, 0.593], ["Mn", "4i", 0.4969, 0, 0.247], ["Se", "2a", 0, 0, 0], ["Se", "4i", 0.3359, 0, 0.6447], ["Se", "4i", 0.3353, 0, 0.1782], ["S", "2c", 0, 0, 0.5]], "relaxed_in": "r²SCAN", "starting_structure": "a calculated one from the Alexandria database"}, "ground_state": {"method": "r²SCAN", "program": "dft", "energy_above_hull_meV_per_atom": 54, "magnetic_order": "ferromagnetic"}, "notes_on_the_results": {"notes": ["Spin–orbit coupling is added to the collinear state by second variation. In r²SCAN the spin moments within atomic spheres are Mn1 3.74, Mn2 4.11, Se1 −0.06, Se2 −0.13, Se3 −0.15, S 0.03 μB.", "The easiest direction is b. Spins along [0.80 0 1] cost 0.129 meV per magnetic atom more, and along [−0.18 0 1], the hardest, 0.171. The barrier between the first two is K = 0.394 MJ/m³, to within about 0.072 from the k-points and how they are summed.", "In meV per magnetic atom, the energy along [0.80 0 1] less that along b is made of +0.052 from spin–orbit coupling in second variation with smearing, +0.047 from removing the smearing and +0.030 from the dipolar fields between the atoms (without a sample's shape). Half the change in each element's spin–orbit energy is Mn −0.090, Se +0.112, S −0.001. That splits what two elements cause together equally between them, and would add up to the first part if second order were exact. Here the shares add up to +0.021, which is far from it, so they are at best a rough guide to which element causes the anisotropy.", "Orbital moments are means over a site's atoms, projected on orthogonalised (Löwdin) atomic orbitals, in second variation, and positive where parallel to the atom's spin.", "The dipolar part is summed over the spin density of the run without spin–orbit coupling. It leaves out each atom's field on itself, taking an atom to be all the points that lie nearest to it. With touching spheres as the atoms, it would be +0.029 meV per magnetic atom, in place of +0.030.", "In its projected form, r²SCAN sees the spin density only along the direction that is being tested, so a tilt of the spins away from that direction has no exchange field. Symmetry lets the spins cant when they lie along some of these directions. The projected form leaves out the energy of that canting, which can exceed the whole anisotropy, and reverse its sign.", "The finest k-mesh has 5,400 points. The directions' energies are summed on it by tetrahedra, which have no smearing but converge more slowly with the k-mesh. The density, the spin and orbital moments and the elements' shares have a Gaussian smearing of 0.1 eV. The PAW data and the cutoff, of 528 eV, are the defaults of the DFT code."]}, "run_times": {"this_property": ["r²SCAN single point (10 atoms, 200 k-points, spin-polarised): 25 s on 8 vCPUs (Intel Xeon).", "NumPy and SciPy, dipolar sum over the spin density: 6 s on 8 vCPUs (Intel Xeon).", "r²SCAN single point with force-theorem magnetic anisotropy, continued from the converged state, 2 runs (10 atoms, 200 k-points, spin-polarised): 4.8 min (1,600-point k-mesh for the non-self-consistent bands) and 10 min (5,400-point k-mesh for the non-self-consistent bands) on 8 vCPUs (Intel Xeon).", "Together these used 2.0 vCPU-hours."]}}